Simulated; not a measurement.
{"formula": "Y3Bi5O12", "space_group": "I-43m", "property": "large polarons", "method": {"name": "r²SCAN, by Fröhlich's model and Feynman's solution of it, from the band masses, the Born charges and the vibrations at Γ", "program": "dft", "known_error": "In our tests on six simple semiconductors and halides, the electrons' coupling lay within 20% of the value that follows from measurements in five (listed by Devreese, arXiv:cond-mat/0004497) and was half of it in CuCl (whose measured phonon we took from memory), and holes, edges of d or f bands and compounds of Pb, Bi or Po weren't tested."}, "notes": ["Spin–orbit coupling is left out. Where an edge is made of the levels of Bi, other than s levels, it can change that carrier's mass severalfold, and the other values change with the mass.", "Masses are in electron masses, at the polar phonons' energy from each band edge, and α is the Fröhlich coupling. The model leaves out short-range forces, which can trap a carrier whatever its α.", "Here k is in the reciprocal vectors of the cell that is given.", "The remaining notes are on the crystal's structure and ground state.", "With spin–orbit coupling a gap in r²SCAN is usually too narrow, so it needn't be nearer the real one than the gap without."], "caution": "The crystal's structure or ground state is in some doubt; see the notes after the results.", "structure": {"cell": {"a": 10.988}, "sites": [["Y", "12d", 0.25, 0.5, 0], ["Bi", "8c", 0.2387, 0.2387, 0.2387], ["Bi", "12e", 0.282, 0, 0], ["O", "24g", 0.1052, 0.1052, 0.3976], ["O", "24g", 0.1379, 0.1379, 0.6541]], "relaxed_in": "r²SCAN", "starting_structure": "a guess, made by putting other elements into another crystal's structure, and relaxing or resizing it with learned potentials"}, "values": {"electron_frohlich_coupling": 3.47, "electron_polaron_binding_meV": 190, "electron_polaron_mass_m_e": 4.6, "hole_frohlich_coupling": null, "hole_polaron_binding_meV": null, "hole_polaron_mass_m_e": null, "mean_longitudinal_polar_phonon_meV": 52}, "ground_state": {"method": "r²SCAN", "program": "dft", "energy_above_hull_meV_per_atom": 0, "magnetic_order": "none"}, "notes_on_the_results": {"notes": ["ε∞ is 4.86 and ε₀ is 18.2, and 1/ε∞ − 1/ε₀, as a mean over directions, is 0.151. The longitudinal polar modes that screen most lie between 25 and 81 meV. One mean stands for them only roughly.", "Electrons, at a point near k = (0.25, 0.25, 0.25): the conductivity mass is 2.1, and α uses ⟨√m⟩² = 1.9. Summed over the polar modes, α is 3.47, and with a mean phonon of 52 meV the length √(ħ/2mω) is 6.2 Å. The polaron is bound by 190 meV, and its mass is 4.6.", "Holes, at Γ: the conductivity mass is 3.5, and α uses ⟨√m⟩² = 3.0, over 3 bands. Summed over the polar modes, α is 4.34, and with a mean phonon of 52 meV the length √(ħ/2mω) is 5.0 Å. The polaron is bound by 242 meV, and its mass is 10. The bands' mixing, which is left out, would make the polaron heavier. By direction and band, the masses run from about 1.3 to 14 or more, so one mass stands for them only roughly. So heavy a carrier, with so short a length, may really be a small polaron, which this model doesn't describe. Many carriers would lie further from the edge than the band was followed, so the conductivity mass and the polaron's mass are rough. The band is no ellipsoid, and by a rough estimate its warping could change the polaron's mass by over a fifth. None of these numbers for the holes counts as a value, since in r²SCAN another valley at P, or a flat stretch of the band, lies within 0.05 eV of their edge, and the model leaves that out.", "Each band within 0.12 eV of an edge is calculated out to 0.4 Å⁻¹ from it, and interpolated smoothly between the calculated directions. The conductivity mass is from the carriers' mean squared speed in those bands, by Boltzmann's weights. Their kT is set to two fifths of the phonons' energy, so that a parabolic band's current would be carried at that energy.", "For the coupling and the range of masses, a band is taken as a parabola in each direction, which understates α and the polaron's mass where it flattens further out. Where it doesn't reach the phonons' energy, the parabola is fitted where it comes nearest to that, and is rough. In the coupling, a split-off band counts by its Boltzmann factor at 300 K, or is left out if it's over 0.04 eV away and flat in some direction. A polaron's mass is the conductivity mass times the factor that Feynman's whole solution gives for the ellipsoid that best fits its band.", "The remaining notes are on the crystal's structure and ground state.", "The ground state's band edges weren't searched for again with spin–orbit coupling, so its gap with that may be too wide.", "Without spin–orbit coupling, a wide gap in r²SCAN of an oxide of Bi is typically within about 10% of the measured edge of absorption."]}, "run_times": {"this_property": ["r²SCAN DFPT Γ-point phonons, permittivity and Born charges with their ground state (40 atoms, 3×3×3 k-mesh, further k-points of its own for the field's response): 2.3 min on 16 vCPUs (AMD EPYC).", "r²SCAN single point with band energies, 2 runs (40 atoms, 3×3×3 k-mesh): 56 s (bands at 49 k-points) and 3.0 min (bands at 190 k-points) on 16 vCPUs (AMD EPYC).", "r²SCAN single point with band energies, 4 runs (40 atoms, 3×3×3 k-mesh): from 13 s (bands at 1 k-point) to 22 s (bands at 2 k-points) on 4 vCPUs (AMD EPYC), summing to 77 s.", "Together these used 1.7 vCPU-hours."]}}